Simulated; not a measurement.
{"formula": "C10H4Cl5NO2S", "space_group": "P-1", "property": "orbital make-up of the electronic states", "method": {"name": "r²SCAN+rVV10, with Löwdin's projections of the states", "program": "our DFT code", "known_error": "In our tests on 61 crystals, our DFT code and VASP agreed within 0.05 eV on a centre and 1 point on a share nine times in ten, but another choice of orbitals often changes a share by 10 to 60% of itself, and typically moves a centre by 0.1 eV, or by 0.3 for an early metal's d and 0.7 for a metal's p."}, "notes": ["Our DFT code projects the states on free atoms' orbitals, made orthogonal by Löwdin's method, and our own script averages over energy, so counts and shares are approximate.", "A shell's centre is the mean energy of the middle 80% of its filled states, over all its element's atoms, and its marks are the means around their 10% and 90% points. Its count includes its share of the bonds, so a formally empty shell has one too.", "What a shell has below the lowest energy that is counted, as in the 2s bands of N, O and F, is left out, so its count can be short.", "Energies are from the valence-band top, and states are counted down to −12 eV. A shell may have gaps between its marks, so its centre is a mean and needn't be a level. Weight in a distant band can pull a mark far out, and the centre too.", "The shares of the highest filled and the lowest empty state are means over any states that are degenerate with them. Those within 0.3 eV can differ, since a flatter band nearby can outweigh that state.", "The rest of the states lies in shells that aren't named, such as most elements' outer s, or in no orbital, as between the atoms.", "The remaining notes are on the crystal's structure and ground state.", "In a crystal of molecules, the gap in r²SCAN+rVV10 was typically 35 to 45% narrower than by G₀W₀ in our tests."], "values": {"filled_shells": {"C 2p": {"electrons_per_atom": 2.6, "centre_eV": -4.9, "lower_mark_eV": -9.5, "upper_mark_eV": -0.7}, "H 1s": {"electrons_per_atom": 0.7, "centre_eV": -5.7, "lower_mark_eV": -9.9, "upper_mark_eV": -3.2}, "O 2p": {"electrons_per_atom": 4.4, "centre_eV": -3.43, "lower_mark_eV": -8.3, "upper_mark_eV": -1.1}, "N 2p": {"electrons_per_atom": 1.9, "centre_eV": -7.82, "lower_mark_eV": -9.1, "upper_mark_eV": -6.2}, "S 3p": {"electrons_per_atom": 3.7, "centre_eV": -3.12, "lower_mark_eV": -7.4, "upper_mark_eV": -0.4}, "Cl 3p": {"electrons_per_atom": 5.0, "centre_eV": -3.29, "lower_mark_eV": -6.9, "upper_mark_eV": -1.3}}, "shares_within_0.3_eV_of_the_valence_band_top_percent": {"C 2p": 48, "Cl 3p": 40, "S 3p": 6, "O 2p": 4, "the rest": 2}, "shares_within_0.3_eV_of_the_conduction_band_bottom_percent": {"O 2p": 33, "C 2p": 28, "N 2p": 19, "S 3p": 11, "Cl 3p": 5, "the rest": 4}, "shares_of_the_highest_filled_state_percent": {"C 2p": 47, "Cl 3p": 47, "O 2p": 3, "S 3p": 1, "the rest": 2}, "shares_of_the_lowest_empty_state_percent": {"O 2p": 31, "C 2p": 30, "N 2p": 19, "S 3p": 10, "Cl 3p": 5, "the rest": 5}}, "structure": {"cell": {"a": 6.561, "b": 10.566, "c": 10.671, "alpha": 68.87, "beta": 84.59, "gamma": 79.82}, "sites": [["C", "2i", 0.003, 0.3168, 0.022], ["C", "2i", 0.1052, 0.3371, 0.2227], ["C", "2i", 0.1025, 0.6258, 0.7462], ["C", "2i", 0.1587, 0.3078, 0.1059], ["C", "2i", 0.2043, 0.6431, 0.9494], ["C", "2i", 0.2569, 0.6141, 0.8327], ["C", "2i", 0.2613, 0.7257, 0.49], ["C", "2i", 0.3479, 0.7393, 0.3644], ["C", "2i", 0.4007, 0.0982, 0.7159], ["C", "2i", 0.4188, 0.8649, 0.2723], ["H", "2i", 0.2242, 0.3316, 0.2891], ["H", "2i", 0.3187, 0.2771, 0.0802], ["H", "2i", 0.3209, 0.6345, 0.0187], ["H", "2i", 0.417, 0.581, 0.8089], ["O", "2i", 0.2994, 0.5231, 0.3856], ["O", "2i", 0.4477, 0.6472, 0.202], ["N", "2i", 0.3657, 0.6301, 0.3145], ["S", "2i", 0.1696, 0.5803, 0.6011], ["Cl", "2i", 0.068, 0.2766, 0.8783], ["Cl", "2i", 0.2332, 0.2026, 0.5928], ["Cl", "2i", 0.2535, 0.9682, 0.1468], ["Cl", "2i", 0.2394, 0.867, 0.5359], ["Cl", "2i", 0.3214, 0.9479, 0.8163]], "relaxed_in": "r²SCAN+rVV10", "starting_structure": "a measured one from the Crystallography Open Database"}, "ground_state": {"method": "r²SCAN+rVV10", "program": "our DFT code", "energy_above_hull_meV_per_atom": 410, "magnetic_order": "none"}, "notes_on_the_results": {"notes": ["The remaining notes are on the crystal's structure and ground state.", "Its volume ends 7% smaller than in the measured structure from which it began. The calculation leaves out thermal and zero-point expansion."]}, "run_times": {"this_property": ["Our DFT code, r²SCAN+rVV10 single point with density of states (46 atoms, 36 k-points, 324-point k-mesh for the density of states): 2.7 min on 16 vCPUs (Intel Xeon)."]}}